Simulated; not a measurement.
{"formula": "YBi", "space_group": "Fm-3m", "property": "phonon-limited electrical resistivity", "method": {"name": "Harmonic phonons and their coupling to the electrons by linear response in r²SCAN, without spin–orbit coupling, and then the Boltzmann equation, whose result our own script scales to the converged plasma energy", "program": "dft", "known_error": "In our tests it gave 0.35 to 1.6 times the measured resistivities of 37 compounds, and typically 0.85 times."}, "notes": ["The mesh of phonons stands for a supercell 13 Å wide. The electrons' smearing of 0.4 eV, with which the phonons were calculated, can hide a weak charge-density wave. For the sums over the Fermi surface, the phonons and their coupling were interpolated onto a much denser mesh.", "The wire is a square one along an edge of the cubic cell, whose walls scatter every electron diffusely. Wires in other directions may differ: in our two tests on cubic metals, they gave up to 7% more in NiAl, and about twice as much in ReO₃.", "Spin–orbit coupling is left out, which may matter with Bi.", "In our tests on 20 superconductors, λ in r²SCAN was typically 1.5 times the value inferred from experiment."], "caution": "Some of these results are doubtful; see the notes after them.", "structure": {"cell": {"a": 6.293}, "sites": [["Y", "4a", 0, 0, 0], ["Bi", "4b", 0.5, 0.5, 0.5]], "relaxed_in": "r²SCAN+rVV10", "starting_structure": "a calculated one from the Materials Project"}, "values": {"resistivity_300K_microohm_cm": 27, "resistivity_rise_300K_percent_per_K": 0.35, "resistivity_77K_microohm_cm": 4.8, "resistivity_of_8nm_wire_along_best_of_three_axes_300K_microohm_cm": 99, "current_weighted_mean_free_path_300K_nm": 32, "drude_lifetime_300K_fs": 43, "electronic_thermal_conductivity_by_wiedemann_franz_300K_W_per_m_K": 28, "plasma_energy_eV": 2.1, "root_mean_square_fermi_speed_1e6_m_per_s": 0.68, "states_of_both_spins_at_fermi_level_per_eV_per_atom": 0.11, "electron_phonon_coupling_lambda": 0.09, "transport_electron_phonon_coupling": 0.1, "phonon_energy_below_which_half_of_the_transport_coupling_lies_meV": 17, "phonon_energy_below_which_half_of_the_resistivity_at_77K_lies_meV": 17}, "measured": ["The measured resistivity is 20 μΩ cm, at 300 K, by a four-probe method, on a single crystal (Pavlosiuk et al., arXiv:1712.08433, 2017).", "A measured resistivity includes scattering by defects, and in a magnet by spins.", "Measured: resistivity 20 μΩ cm (single crystal, 300 K, four-probe)."], "ground_state": {"method": "r²SCAN+rVV10", "program": "dft", "energy_above_hull_meV_per_atom": 0, "magnetic_order": "none"}, "notes_on_the_results": {"notes": ["The values aren't for the structure given, but for the one to which it relaxes again in r²SCAN without dispersion forces, where its volume is 1.5% larger.", "In μΩ cm, the resistivity is 1207 times the transport coupling, λ_tr, over the square of the plasma energy in eV, times 0.97 for how fully 300 K excites the phonons, and times 0.99 for the rest: the current favours the states that scatter least, and the bands change within kT of the Fermi level. The rise with temperature and the value at 77 K are by Ziman's formula, which at 77 K lay 10 to 80% above the full Boltzmann equation in our tests.", "The mean free path isn't scaled to the converged plasma energy, and its convergence with the mesh for the Fermi surface wasn't checked. With an eighth of the points on the mesh for the Fermi surface, the resistivity comes out within 1%, and the wire's differs by 24%. The full mesh's density of states is within 3% of the converged one. The phonons' own mesh wasn't refined. The phonons were calculated directly at none of the wavevectors that would double the primitive cell, so an instability there could be missed.", "The remaining notes are on the crystal's structure and ground state.", "Spin–orbit coupling takes the ground state's density of states at the Fermi level from 0.11 to 0.15 per eV per atom."]}, "run_times": {"this_property": ["r²SCAN single point (2 atoms, 5×5×5 k-mesh): 4 s on 4 vCPUs (AMD EPYC).", "r²SCAN relaxation, 2 runs (2 atoms): 8 s (11×11×11 k-mesh, 4 steps) and 9 s (15×15×15 k-mesh, 2 steps) on 4 vCPUs (AMD EPYC).", "r²SCAN DFPT electron–phonon coupling with its ground state, Boltzmann resistivity and Eliashberg equations (2 atoms, 9×9×9 k-mesh, 3×3×3 q-mesh, 22×22×22 fine k- and q-mesh): 3.4 min on 16 vCPUs (AMD EPYC).", "Together these used 56 vCPU-minutes."]}}